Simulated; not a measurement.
{"formula": "K2Mn3O7", "space_group": "P-1", "property": "magnetic ordering temperature, exchange couplings and magnons", "method": {"name": "r²SCAN+U (U = 1.7 eV on Mn) fit to collinear orders' energies, with a classical Monte Carlo", "program": "The DFT code and UppASD 6.0.2", "known_error": "On oxides and fluorides with a U it was mostly too low, and came within a quarter of the measured ordering temperature for 7 of 9 in our first test but only 1 of 11 in a second, where it gave 0.1 to 2 times the measured one, and it was far too high for a ferromagnetic iodide."}, "notes": ["These values belong to the calculated collinear order, which may well not be the real one, and another order would have others.", "The couplings are from the energies of collinear orders, with the relaxed crystal held. 85 runs were made, in cells of up to 48 atoms. The k-meshes have 16 to 36 points.", "The Curie–Weiss temperature is much rougher than an ordering temperature, and can have the wrong sign where couplings compete.", "A coupling's neighbours are the number of such pairs that an atom of its first site has, on average.", "With the same couplings, quantum spins S would have mean-field and Curie–Weiss temperatures (S + 1)/S times as large as these classical ones.", "With a U the couplings and magnons may still be too strong. Classical spins order too low, which can hide that in the temperature.", "An element's sites are numbered as they come in the structure.", "The remaining notes are on the crystal's structure and ground state.", "In our tests on oxides, the gap in r²SCAN with a U missed measured ones by 0.5 eV on average, and was about as often too wide as too narrow.", "r²SCAN+U can choose the wrong magnetic order, or give one to a crystal that really has none."], "caution": "Some of these results are doubtful; see the notes after them.", "structure": {"cell": {"a": 7.044, "b": 7.626, "c": 7.59, "alpha": 109.89, "beta": 99.71, "gamma": 117.62}, "sites": [["K", "2i", 0.1888, 0.1954, 0.3928], ["K", "2i", 0.2491, 0.2941, -0.027], ["Mn", "2i", 0.1406, 0.6425, 0.4201], ["Mn", "2i", 0.2792, 0.7805, 0.8588], ["Mn", "2i", 0.4231, 0.9192, 0.2786], ["O", "2i", 0.0352, 0.3697, 0.2005], ["O", "2i", 0.1241, 0.7911, 0.2784], ["O", "2i", 0.1823, 0.5246, 0.614], ["O", "2i", 0.2496, 0.9067, 0.6788], ["O", "2i", 0.3562, 0.6897, 0.041], ["O", "2i", 0.3844, 0.0462, 0.1082], ["O", "2i", 0.4584, 0.8009, 0.4582]], "relaxed_in": "r²SCAN+U (U = 1.7 eV on Mn)", "starting_structure": "a guess, made by putting other elements into another crystal's structure, and relaxing or resizing it with learned potentials"}, "values": {"curie_temperature_K": null, "mean_field_temperature_K": 41, "curie_weiss_temperature_K": 41, "model_keeps_the_order": null, "magnon_bandwidth_meV": null, "mean_spins_with_what_they_induce_μB": {"Mn1": 3.0, "Mn2": 3.0, "Mn3": 3.0}, "chief_couplings": [{"pair": "Mn2–Mn3", "distance_Å": 2.82, "neighbours": 1, "J_meV": 1.34}, {"pair": "Mn2–Mn3", "distance_Å": 2.94, "neighbours": 1, "J_meV": 3.3}, {"pair": "Mn2–Mn3", "distance_Å": 4.9, "neighbours": 1, "J_meV": 0.23}, {"pair": "Mn2–Mn3", "distance_Å": 5.02, "neighbours": 1, "J_meV": 0.63}, {"pair": "Mn2–Mn3", "distance_Å": 5.76, "neighbours": 1, "J_meV": -0.82}, {"pair": "Mn2–Mn3", "distance_Å": 5.79, "neighbours": 1, "J_meV": -0.4}, {"pair": "Mn1–Mn3", "distance_Å": 2.82, "neighbours": 1, "J_meV": -0.19}, {"pair": "Mn1–Mn3", "distance_Å": 2.96, "neighbours": 1, "J_meV": 3.17}, {"pair": "Mn1–Mn3", "distance_Å": 4.89, "neighbours": 1, "J_meV": 0.16}, {"pair": "Mn1–Mn3", "distance_Å": 5.04, "neighbours": 1, "J_meV": 0.58}, {"pair": "Mn1–Mn3", "distance_Å": 5.77, "neighbours": 1, "J_meV": -0.8}, {"pair": "Mn1–Mn3", "distance_Å": 5.77, "neighbours": 1, "J_meV": -0.37}, {"pair": "Mn2–Mn2", "distance_Å": 2.95, "neighbours": 1, "J_meV": 3.13}, {"pair": "Mn2–Mn2", "distance_Å": 4.98, "neighbours": 1, "J_meV": 1.12}, {"pair": "Mn2–Mn2", "distance_Å": 5.64, "neighbours": 1, "J_meV": -0.41}, {"pair": "Mn3–Mn3", "distance_Å": 2.95, "neighbours": 1, "J_meV": 3.78}, {"pair": "Mn3–Mn3", "distance_Å": 4.94, "neighbours": 1, "J_meV": 1.18}, {"pair": "Mn3–Mn3", "distance_Å": 5.66, "neighbours": 1, "J_meV": -0.45}, {"pair": "Mn1–Mn2", "distance_Å": 2.95, "neighbours": 1, "J_meV": 2.9}, {"pair": "Mn1–Mn2", "distance_Å": 4.87, "neighbours": 1, "J_meV": 0.19}, {"pair": "Mn1–Mn2", "distance_Å": 5.04, "neighbours": 1, "J_meV": 0.61}, {"pair": "Mn1–Mn2", "distance_Å": 5.76, "neighbours": 1, "J_meV": -0.45}, {"pair": "Mn1–Mn2", "distance_Å": 5.78, "neighbours": 1, "J_meV": -0.79}, {"pair": "Mn1–Mn1", "distance_Å": 2.95, "neighbours": 1, "J_meV": 4.01}, {"pair": "Mn1–Mn1", "distance_Å": 4.97, "neighbours": 1, "J_meV": 1.1}, {"pair": "Mn1–Mn1", "distance_Å": 5.62, "neighbours": 1, "J_meV": -0.32}]}, "ground_state": {"method": "r²SCAN+U", "program": "dft", "energy_above_hull_meV_per_atom": 0, "magnetic_order": "ferromagnetic", "kind_of_order_is_decided_in_this_method": false}, "notes_on_the_results": {"notes": ["They are fitted to E = −Σ J e·e over pairs of unit vectors, so a positive J favours parallel spins. There are 45 couplings, out to 7.2 Å, which take in those of longer bonds. Of the couplings, 19 are too small to tell from none, and taken as none. The fit misses the energies by 0.04 meV per spin, where those energies span 9.3 meV per spin.", "All of one atom's couplings add up to: Mn1 +9.78, Mn2 +10.6, Mn3 +11.3 meV.", "Cooled in UppASD, the model ends in a spiral or canted state, 0.01 meV per spin below this order. That gain is 0.2% of the cooled state's energy. In that state the Mn3–Mn3 pairs at 2.95 Å that are parallel in this order have a mean cosine of +0.89, and the Mn1–Mn3 pairs at 5.77 Å that are parallel in this order have a mean cosine of +0.79. The gain is under twice what the fit misses its own energies by, so it doesn't show which state is really lower.", "In a classical Monte Carlo (UppASD) the cooled state orders at 3.3 K, against 41 K in mean field. Since that state isn't the collinear order that was calculated, only the mean-field figure, which is nearly the same for both, is given as a value. In one direction its order has next to no stiffness, since its layers or chains are hardly coupled or since couplings cancel, and a lone layer or chain of such spins never quite orders. So the Monte Carlo's figure is only an estimate: the temperature at which the order spreads across the finite sample that was simulated, or across one of its layers. Whether and where the real crystal orders would depend on its anisotropy and on quantum fluctuations, which are left out.", "The remaining notes are on the crystal's structure and ground state.", "The crystal's relaxation moved far from the starting structure.", "The magnetic order is undecided, since the lowest states are too close to rank with confidence.", "The gap depends on the order: in r²SCAN+U and on the same k-points, another state, with opposed spins and no net moment, has a gap that is 0.21 eV wider."]}, "run_times": {"this_property": ["r²SCAN+U single point, 85 runs (spin-polarised): from 11 s (24 atoms, 36 k-points) to 87 s (48 atoms, 18 k-points) on 16 vCPUs (Intel Xeon), summing to 41 min.", "UppASD, classical Heisenberg Monte Carlo temperature scan with the model's ground state (6 spins and 43 couplings per cell, supercells of some thousands of spins): 2.3 min on 16 vCPUs (AMD EPYC).", "Together these used 12 vCPU-hours."]}}